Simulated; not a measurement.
{"formula": "Ta8Co", "space_group": "I4/mmm", "property": "electric field gradients and quadrupole couplings", "method": {"name": "r²SCAN", "program": "dft", "known_error": "In our tests on 74 crystals, none a known magnet or with a U, 83 quadrupole couplings lay typically 10% from the measured ones, but small ones can be far off, and in four salts with nearly degenerate d orbitals Fe's Mössbauer splittings were mostly 1.6 to 3 times too large."}, "notes": ["The gradients are for atoms at rest. Vzz is the tensor's principal value of largest size. A coupling is the size of eQVzz/h, for the isotope's tabulated quadrupole moment Q (Stone, IAEA, INDC(NDS)-0833, 2021). A site's number counts its element's sites in the structure's order.", "Spin–orbit coupling is left out, which can move the gradients at and beside Ta. In our tests it moved some heavy elements' by next to nothing, and Bi's in Bi₂Se₃ by over half.", "The gradients are those of the magnetic state, whose order, uneven filling of the orbitals or slight distortion can give a site a gradient or an asymmetry that the structure's symmetry forbids. Where it makes a site's atoms differ, the largest is given. An NQR line leaves out the hyperfine field of that order, which would split it.", "The remaining notes are on the crystal's structure and ground state.", "r²SCAN puts the magnetic metals Cr, Fe and Co too low in energy beside many of their compounds, so one that has been made can seem unstable, most of all where that element is among its competing phases.", "r²SCAN can give a metal moments that are too large, or that the real one lacks, and can choose the wrong order."], "caution": "Some of these results are doubtful; see the notes after them.", "structure": {"cell": {"a": 9.652, "c": 3.332}, "sites": [["Ta", "8h", 0.338, 0.338, 0], ["Ta", "8i", 0.3314, 0, 0], ["Co", "2a", 0, 0, 0]], "relaxed_in": "r²SCAN", "starting_structure": "a calculated one from the Alexandria database"}, "values": {"sites": {"Ta1": {"Vzz_1e21_V_per_m2": 1.46, "asymmetry": 0.04, "isotope": "181Ta", "quadrupole_coupling_size_MHz": 112, "highest_NQR_line_MHz": 24.0}, "Ta2": {"Vzz_1e21_V_per_m2": 7.67, "asymmetry": 0.02, "isotope": "181Ta", "quadrupole_coupling_size_MHz": 588, "highest_NQR_line_MHz": 126}, "Co": {"Vzz_1e21_V_per_m2": 4.28, "asymmetry": 0.0, "Vzz_axis": "along c", "isotope": "59Co", "quadrupole_coupling_size_MHz": 43.5, "highest_NQR_line_MHz": 9.32}}}, "ground_state": {"method": "r²SCAN", "program": "dft", "energy_above_hull_meV_per_atom": 53, "magnetic_order": "ferrimagnetic", "kind_of_order_is_decided_in_this_method": false}, "notes_on_the_results": {"notes": ["By Löwdin's projections, Co's d orbitals hold 7.72 electrons, and dxy + dx²−y² − (dxz + dyz)/2 − dz² is +0.07, with z along the axis of Vzz. These counts move charge from anions to cations, so they compare only between sites with like neighbours, and to about 0.03 electron. A positive imbalance makes Vzz more positive, but uneven p orbitals, which aren't counted, often outweigh it.", "At Ta1 and Ta2, a coarser mesh of k-points may change the gradient by up to a quarter, or by 0.04 × 10²¹ V/m² where it is small.", "The remaining notes are on the crystal's structure and ground state.", "The magnetic order is undecided, since the lowest states are too close to rank with confidence.", "A non-collinear magnetic order, of which none was calculated, is likely to be lower."]}, "run_times": {"this_property": ["r²SCAN single point with electric field gradients, 2 runs (9 atoms, spin-polarised): 35 s (1,280 k-points) and 55 s (2,592 k-points) on 16 vCPUs (AMD EPYC).", "r²SCAN single point (9 atoms, 768 k-points, spin-polarised): 27 s on 16 vCPUs (AMD EPYC).", "Together these used 31 vCPU-minutes."]}}